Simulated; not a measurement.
{"film": "amorphous In–Ga–Zn oxide (In:Ga:Zn = 1:3:6)", "defect": "one added H", "series": "Added H atoms in amorphous In–Ga–Zn oxide (In:Ga:Zn = 1:3:6), from site to site", "method": "Plane-wave PAW DFT in our DFT code, at the one k-point (¼, ¼, ¼) and at the film's own fixed lattice. r²SCAN found the structures, with the middle of a smooth cutoff at 330 eV in the searches and then at 540 eV. HSE06, DD-PBE0 and HISS are single points at those structures, at 510 eV. DD-PBE0 has 1/ε∞ = 0.288 of exact exchange, by the film's calculated ε∞, and HISS is a double range-separated hybrid. An even number of electrons was relaxed without spin, and then tested for a lower magnetic state in r²SCAN, but in the hybrids only at saddles with a narrow gap. \"HSE06, relaxed\" is no single point, but has each structure converged again in HSE06. At each charge DFT relaxed starting structures about the site, and for a full shell that stayed there a learned potential proposed more. The lowest form at the site was taken, which needn't be the lowest in the cell. Where hops were searched, it then settled, step by step, into any lower minimum that it reaches with its electrons kept, either over less than 0.2 eV or, if that minimum is no hop away, by a way no higher than its lowest hop. Values are for the settled form unless they say otherwise. H was searched throughout one sphere, of radius 3.5 Å about an O, so its forms lie at different places. At +1 it's a hydroxyl. At −1 it was searched as H⁻ on metal, and separately as a hydroxyl beside two electrons that metals trap within 4.2 Å of the H, and a level takes the lower of those in each method unless it says otherwise. That second search mostly began by drawing two metals together as the O between them made way. It had no learned potential, hops or settling, so how fast its form arises is unknown, and charge 0 wasn't started from it. A hop moves an O or H by over 1.5 Å to another site, or changes what an H is bonded to. It keeps any trapped electrons at every minimum and saddle on its way, and in r²SCAN has a barrier back of at least 0.15 eV. Its barrier is r²SCAN's highest saddle over the start, with no zero-point energy or correction for images. Where it has several, those within 0.1 eV of that one were tested too, and some lower ones, as where its prefactor is large. Its rate adds the waiting time over any of them that lengthens the wait by a quarter or more in some method. An untested one may still be the slowest. A rate is along that one way, and counts no time in any minimum but the start. A hop's end may fall further. A single hop may be undone, so these aren't the activation energies of diffusion. Climbing-image nudged elastic bands (NEBs) ran towards the likeliest neighbouring minima. A saddle was sought at each hump, and any that converged was relaxed down both sides, until saddles, or NEBs with no hump, joined the two ends, or a few rounds had run. The lowest hops found are given, with each sort of end in turn. Rates are from harmonic transition-state theory with quantum modes and no thermal expansion, times Skodje and Truhlar's tunnelling factor for a parabolic barrier. A prefactor is one saddle's rate divided by exp(−barrier/kT), so it includes the zero-point energy, which the barrier leaves out. Every method's rate has r²SCAN's prefactor, in which any other mode within 15 cm⁻¹ of zero counts as 15. The modes are the whole cell's, at the lower cutoff. Structures and charges are r²SCAN's. In, Ga and Zn count as bonded to O within 2.65, 2.35 and 2.5 Å, and to H within 2.45, 2.2 and 2.25. A bond to O is broken or made if it passes that by 0.15 Å on both sides. Coordinates are in Å from the O, the vacant site, the H or the middle of two H.", "film's_making": "The film is modelled by 8 cubic, periodic and stoichiometric cells of 154 atoms, with no surface and no hydrogen of their own. A learned potential cooled each from a melt, at 10 K/ps from 1,900 to 700 K, at no pressure. r²SCAN relaxed the cells to zero pressure, though a cube keeps a shear stress of about 1 GPa, and aged them: it put a vacancy (neutral, and +2) or a proton at each O, or a hydride beside each metal atom, relaxed, undid that and relaxed again, and kept any form that was over 0.04 eV lower with no O–O or metal–metal bond. A wider search can still find lower ones. A sputtered or ALD film isn't made so, and its structure may differ.", "known_errors": "At 34 sites r²SCAN's search was repeated with twice the effort and another seed. Of their 50 lowest barriers, 37 stayed within 0.05 eV. The rest moved by a median of 24%, and three several-fold, mostly as the defect began in another form. At the full cutoff and with opposite finite differences, 12 hops' r²SCAN prefactors moved by 0.08 of a decade (root mean square; 20%), but the harmonic approximation itself wasn't tested. Converged again in cells eight times as large, in r²SCAN at the lower cutoff, 61 barriers moved by 0.10 eV (root mean square; 12% of their mean), and most where the defect rearranges the film widely. Nine more had saddles whose filled level lay over r²SCAN's conduction edge or within 0.3 eV of it, and at least four of those ionised. Even with their electrons kept at the defect, the nine fell by 25% on average (17% in HSE06 at those structures), and two by over 75%. At the same structures, 31 r²SCAN barriers differed in VASP by 0.05 eV (root mean square; 6%). Against the RPA at the same structures, 36 barriers of defects with H were on average 12% lower in r²SCAN, and 7 to 8% in HSE06 and DD-PBE0, while HISS's scattered by 12%. For 24 of bare vacancies, the root mean square difference was 5% in HSE06 and DD-PBE0, 10% in r²SCAN and 14% in HISS. ", "lab_check": "We found no measurement of single hops in a film, or of H⁻'s, so only H⁺'s long-range diffusion was tested. For H⁺ in crystalline In₂O₃, HSE06's diffusivity at 450 °C was 6 times the measured one, within our bar of 30 times, but its activation energy was 44% (0.21 eV) too high, which misses our bar of 25%. In amorphous InGaZnO₄, HSE06's diffusivity (a geometric mean of eight cells) was off from four measured ones by a factor of 12 (from the logarithms' root mean square), within the bar of 30, being about 12 times too low at 100 °C and 19 times too high at 400. Its activation energy was 54% (0.44 eV) over the slope through those four, which misses the bar of 25%, and the other methods' were 46 to 68% over. The search was widened after the first comparison, in which HSE06 had a factor of 14 and 61%. The four are from one study, by way of a later paper's figure, of films rich in H whose ratio we took to be 1:1:1, and don't lie on one line: deuterium's slope up to 200 °C is 0.89 eV, and H's from 300 °C is 1.29. In crystalline ZnO, where we set no bar as measured slopes disagree, HSE06's diffusivity at 300 °C was about 85 times two measured ones, which traps may lower. Models of films' anneals and transistors' drift that were built on like calculations have missed their tests against measurements.", "cell": {"atoms": "In7 Ga21 Zn42 O84", "side_Å": 12.53, "film's_density_g/cm³": 5.44}, "site": "cell 3, site 112, an O that was chosen at random, apart from its cell's others", "charges": [{"charge": "+1", "start": {"hydrogen_is": "a hydroxyl", "hydrogen": [{"nearest_O_Å": 1.005, "next_O_Å": 1.65, "between_those_O_Å": 2.65, "nearest_O's_metals": "Ga at 1.86 Å (4 O), Zn at 1.91 Å (4 O)", "Bader_charge_e": 0.63}]}, "search": "28 relaxations at neighbouring places, 54 NEBs and 58 saddles", "hops": [{"hop": "the proton moves to another O", "saddles_on_the_way": 1, "at_the_highest": "a rearrangement on the way", "H_moves_Å": [2.29], "film's_change": {"furthest_move": "Zn by 1.77 Å", "move_over_0.5_Å": "1 Zn and 4 O", "bonds_broken": "3 Zn–O", "bonds_made": "1 Ga–O and 2 Zn–O"}, "saddle": {"its_unstable_mode_moves_most": "Zn", "hydrogen": [{"nearest_O_Å": 0.99, "next_O_Å": 1.96, "between_those_O_Å": 2.84, "nearest_O's_metals": "Ga at 1.87 Å (4 O), Zn at 2.01 Å (4 O)", "Bader_charge_e": 0.63}], "atoms_within_3.5_Å_of_the_moving_H_xyz": "H 0.00 0.00 0.00; O 0.31 -0.62 0.71; O 0.15 0.59 -1.86; Ga 1.78 -1.41 -0.15; O -2.37 0.87 0.28; Zn -2.12 -0.47 1.52; Zn 1.18 2.07 -1.45; Zn 0.70 -0.53 2.68; O 1.06 -2.03 -1.74; Zn -1.48 2.46 0.47; O 0.16 3.14 -0.13; Ga 0.76 -0.63 -3.02; O 3.17 -0.28 0.07; O -1.11 -1.37 2.96", "imaginary_wavenumber_cm⁻¹": 43}, "end": {"hydrogen_is": "a hydroxyl", "hydrogen": [{"nearest_O_Å": 0.98, "next_O_Å": 1.97, "between_those_O_Å": 2.88, "nearest_O's_metals": "Ga at 1.86 Å (4 O), Zn at 1.95 Å (4 O)", "Bader_charge_e": 0.62}]}, "end_over_the_start_eV": {"r²SCAN": 0.53, "HSE06": 0.57, "DD-PBE0": 0.63, "HISS": 0.82, "HSE06, relaxed": 0.57}, "barrier_eV": {"r²SCAN": 0.9, "HSE06": 0.95, "DD-PBE0": 1.0, "HISS": 1.12, "HSE06, relaxed": 0.96}, "barrier's_range_across_methods": {"eV": 0.22, "percent_of_their_mean": 22}, "zero-point_change_eV": -0.06, "rates": {"100 °C": {"prefactor_THz": 9.5, "log10_of_the_rate_per_second": {"r²SCAN": 0.8, "HSE06": 0.1, "DD-PBE0": -0.5, "HISS": -2.2, "HSE06, relaxed": 0.1}, "range_in_decades": 3.0, "H's_rate_over_D's": 1.0}, "250 °C": {"prefactor_THz": 7.7, "log10_of_the_rate_per_second": {"r²SCAN": 4.2, "HSE06": 3.7, "DD-PBE0": 3.3, "HISS": 2.0, "HSE06, relaxed": 3.7}, "range_in_decades": 2.1, "H's_rate_over_D's": 1.0}, "400 °C": {"prefactor_THz": 7.1, "log10_of_the_rate_per_second": {"r²SCAN": 6.1, "HSE06": 5.7, "DD-PBE0": 5.4, "HISS": 4.4, "HSE06, relaxed": 5.7}, "range_in_decades": 1.7, "H's_rate_over_D's": 1.0}}}, {"hop": "the proton moves to another O", "saddles_on_the_way": 1, "at_the_highest": "a rearrangement on the way", "H_moves_Å": [1.1], "film's_change": {"furthest_move": "Zn by 2.34 Å", "move_over_0.5_Å": "3 Zn", "bonds_broken": "2 Zn–O", "bonds_made": "5 Zn–O"}, "saddle": {"its_unstable_mode_moves_most": "Zn", "hydrogen": [{"nearest_O_Å": 0.979, "next_O_Å": 2.14, "between_those_O_Å": 3.05, "nearest_O's_metals": "Zn at 1.96 Å (4 O), Zn at 1.99 Å (4 O), Zn at 2.07 Å (4 O)", "Bader_charge_e": 0.6}], "moving_O's_metals": "Zn at 2.01 Å (4 O), Zn at 2.04 Å (4 O), Zn at 2.14 Å (4 O), In at 2.27 Å (5 O)", "atoms_within_3.5_Å_of_the_moving_O_xyz": "O 0.00 0.00 0.00; Zn -0.18 -2.00 0.04; Zn -2.04 0.03 0.09; Zn -0.48 1.34 -1.60; In 1.04 1.64 1.18; Zn 1.48 -0.87 -1.92; O 0.17 2.71 -0.50; O -2.10 -1.77 -0.69; H -1.74 -1.65 -1.59; O 0.30 -2.27 -1.88; O 2.18 0.29 2.22; O 0.56 0.49 -3.05; O -2.43 1.14 -1.67; O -2.59 0.51 1.81; O 3.11 -0.64 -1.09", "imaginary_wavenumber_cm⁻¹": 66}, "end": {"hydrogen_is": "a hydroxyl", "hydrogen": [{"nearest_O_Å": 0.976, "next_O_Å": 2.18, "between_those_O_Å": 2.77, "nearest_O's_metals": "Zn at 1.95 Å (4 O), Zn at 1.98 Å (4 O), Zn at 2.21 Å (4 O)", "Bader_charge_e": 0.59}]}, "end_over_the_start_eV": {"r²SCAN": 0.82, "HSE06": 0.87, "DD-PBE0": 0.86, "HISS": 0.92, "HSE06, relaxed": 0.87}, "barrier_eV": {"r²SCAN": 1.14, "HSE06": 1.2, "DD-PBE0": 1.2, "HISS": 1.23, "HSE06, relaxed": 1.2}, "barrier's_range_across_methods": {"eV": 0.1, "percent_of_their_mean": 8}, "zero-point_change_eV": 0.02, "rates": {"100 °C": {"prefactor_THz": 0.17, "log10_of_the_rate_per_second": {"r²SCAN": -4.1, "HSE06": -5.0, "DD-PBE0": -4.9, "HISS": -5.4, "HSE06, relaxed": -5.0}, "range_in_decades": 1.3, "H's_rate_over_D's": 0.8}, "250 °C": {"prefactor_THz": 0.22, "log10_of_the_rate_per_second": {"r²SCAN": 0.4, "HSE06": -0.2, "DD-PBE0": -0.2, "HISS": -0.6, "HSE06, relaxed": -0.3}, "range_in_decades": 0.9, "H's_rate_over_D's": 0.9}, "400 °C": {"prefactor_THz": 0.25, "log10_of_the_rate_per_second": {"r²SCAN": 2.9, "HSE06": 2.4, "DD-PBE0": 2.4, "HISS": 2.1, "HSE06, relaxed": 2.4}, "range_in_decades": 0.7, "H's_rate_over_D's": 0.9}}}, {"hop": "the proton moves to another O", "saddles_on_the_way": 1, "H_moves_Å": [1.47], "film's_change": {"furthest_move": "O by 1.18 Å", "move_over_0.5_Å": "3 O, 1 Ga and 1 Zn", "bonds_broken": "1 Ga–O", "bonds_made": "2 Ga–O and 1 Zn–O"}, "saddle": {"its_unstable_mode_moves_most": "H", "hydrogen": [{"nearest_O_Å": 1.212, "next_O_Å": 1.26, "between_those_O_Å": 2.44, "nearest_O's_metals": "Ga at 1.84 Å (4 O), Zn at 1.90 Å (4 O)", "Bader_charge_e": 0.62}], "atoms_within_3.5_Å_of_the_moving_H_xyz": "H 0.00 0.00 0.00; O 1.06 0.51 -0.31; O -1.12 -0.57 -0.06; Zn -1.03 -0.43 -2.02; Ga 1.81 -0.90 -1.23; Zn -2.39 0.57 0.92; O 0.53 -1.50 -2.40; Zn 2.19 1.83 0.45; O 2.04 -2.09 0.21; Zn -1.67 -2.33 0.64; O -1.41 0.91 2.55; O -0.98 1.54 -2.51; Zn -0.44 -0.60 3.07; O 1.49 -0.62 2.78; Zn -0.30 2.34 2.50", "imaginary_wavenumber_cm⁻¹": 961}, "end": {"hydrogen_is": "a hydroxyl", "hydrogen": [{"nearest_O_Å": 0.971, "next_O_Å": 2.39, "between_those_O_Å": 3.1, "nearest_O's_metals": "Zn at 2.02 Å (4 O), Zn at 2.02 Å (4 O), Zn at 2.06 Å (4 O)", "Bader_charge_e": 0.58}]}, "end_over_the_start_eV": {"r²SCAN": 0.84, "HSE06": 0.9, "DD-PBE0": 0.95, "HISS": 1.09, "HSE06, relaxed": 0.88}, "barrier_eV": {"r²SCAN": 1.21, "HSE06": 1.29, "DD-PBE0": 1.36, "HISS": 1.54, "HSE06, relaxed": 1.28}, "barrier's_range_across_methods": {"eV": 0.32, "percent_of_their_mean": 24}, "zero-point_change_eV": -0.17, "rates": {"100 °C": {"prefactor_THz": 2000.0, "log10_of_the_rate_per_second": {"r²SCAN": -1.1, "HSE06": -2.1, "DD-PBE0": -3.0, "HISS": -5.5, "HSE06, relaxed": -2.0}, "range_in_decades": 4.4, "H's_rate_over_D's": 3.3}, "250 °C": {"prefactor_THz": 670.0, "log10_of_the_rate_per_second": {"r²SCAN": 3.1, "HSE06": 2.4, "DD-PBE0": 1.7, "HISS": 0.0, "HSE06, relaxed": 2.5}, "range_in_decades": 3.1, "H's_rate_over_D's": 2.4}, "400 °C": {"prefactor_THz": 390.0, "log10_of_the_rate_per_second": {"r²SCAN": 5.5, "HSE06": 4.9, "DD-PBE0": 4.4, "HISS": 3.1, "HSE06, relaxed": 5.0}, "range_in_decades": 2.4, "H's_rate_over_D's": 2.0}}}, {"hop": "the proton moves to another O", "saddles_on_the_way": 3, "H_moves_Å": [3.8], "film's_change": {"furthest_move": "O by 0.53 Å", "move_over_0.5_Å": "1 O", "bonds_made": "1 Ga–O"}, "saddle": {"its_unstable_mode_moves_most": "H", "hydrogen": [{"nearest_O_Å": 1.211, "next_O_Å": 1.28, "between_those_O_Å": 2.34, "nearest_O's_metals": "Ga at 1.97 Å (4 O), Zn at 2.04 Å (5 O), In at 2.20 Å (6 O)", "Bader_charge_e": 0.6}], "atoms_within_3.5_Å_of_the_moving_H_xyz": "H 0.00 0.00 0.00; O 0.58 -1.00 -0.35; O -1.06 0.37 0.61; Ga -1.15 -1.48 0.44; O -1.11 0.86 -2.16; Zn -0.65 1.56 2.04; O 1.31 2.32 -0.82; Zn 0.77 1.31 -2.43; Ga -2.07 1.83 -0.89; Zn 0.70 -1.99 -2.14; In 2.75 -1.24 -0.07; O 1.28 1.72 2.24; O -1.22 2.96 0.41; O -2.41 -2.03 -0.70; O -1.15 -2.38 2.04", "imaginary_wavenumber_cm⁻¹": 1196}, "end": {"hydrogen_is": "a hydroxyl", "hydrogen": [{"nearest_O_Å": 0.983, "next_O_Å": 1.93, "between_those_O_Å": 2.81, "nearest_O's_metals": "Ga at 1.97 Å (4 O), Zn at 2.12 Å (4 O), In at 2.32 Å (6 O)", "Bader_charge_e": 0.6}]}, "end_over_the_start_eV": {"r²SCAN": 0.67, "HSE06": 0.71, "DD-PBE0": 0.72, "HISS": 0.75, "HSE06, relaxed": 0.71}, "barrier_eV": {"r²SCAN": 1.24, "HSE06": 1.29, "DD-PBE0": 1.32, "HISS": 1.41, "HSE06, relaxed": 1.29}, "barrier's_range_across_methods": {"eV": 0.17, "percent_of_their_mean": 13}, "zero-point_change_eV": -0.12, "rates": {"100 °C": {"prefactor_THz": 640.0, "log10_of_the_rate_per_second": {"r²SCAN": -1.9, "HSE06": -2.7, "DD-PBE0": -3.0, "HISS": -4.2, "HSE06, relaxed": -2.7}, "range_in_decades": 2.3, "H's_rate_over_D's": 5.4}, "250 °C": {"prefactor_THz": 160.0, "log10_of_the_rate_per_second": {"r²SCAN": 2.3, "HSE06": 1.7, "DD-PBE0": 1.5, "HISS": 0.6, "HSE06, relaxed": 1.7}, "range_in_decades": 1.7, "H's_rate_over_D's": 2.9}, "400 °C": {"prefactor_THz": 84.0, "log10_of_the_rate_per_second": {"r²SCAN": 4.7, "HSE06": 4.2, "DD-PBE0": 4.0, "HISS": 3.4, "HSE06, relaxed": 4.2}, "range_in_decades": 1.3, "H's_rate_over_D's": 2.2}}}], "notes": ["It also shifts to and from a neighbouring place, over less than 0.2 eV and with too low a barrier back to count as a hop."]}, {"charge": "−1", "start": {"hydrogen_is": "H on metal", "hydrogen": [{"nearest_O_Å": 2.449, "its_metals": "Ga at 1.60 Å (3 O), Zn at 1.91 Å (3 O)", "Bader_charge_e": -0.44}]}, "search": "22 relaxations at neighbouring places, 15 NEBs and 22 saddles", "ionising": "It can give electrons to the conduction band, as it becomes a hydroxyl. In r²SCAN the lowest such way found has its top 1.33 eV over the start. That is only an upper bound, and has no rate, since the band lies well over its true edge at this k-point.", "hops": [{"hop": "H moves among the metals", "saddles_on_the_way": 4, "H_moves_Å": [4.95], "film's_change": {"furthest_move": "O by 0.99 Å", "move_over_0.5_Å": "3 O and 1 Zn", "bonds_broken": "3 Zn–O", "bonds_made": "1 Ga–O and 2 Zn–O"}, "saddle": {"its_unstable_mode_moves_most": "H", "hydrogen": [{"nearest_O_Å": 2.539, "its_metals": "Zn at 1.71 Å (3 O), Zn at 2.02 Å (4 O)", "Bader_charge_e": -0.45}], "atoms_within_3.5_Å_of_the_moving_H_xyz": "H 0.00 0.00 0.00; Zn 0.42 0.36 1.62; Zn -1.40 -1.41 0.39; Zn -1.12 0.97 -1.79; O -0.60 -1.16 2.18; O -2.42 -0.27 -0.86; O -0.33 2.49 -0.87; Zn 1.44 2.30 -0.21; O 2.23 -1.02 -1.30; O 2.24 1.07 1.30; O 0.03 -0.31 -2.88; Zn 0.05 -2.17 -2.28; Zn 3.19 0.07 -0.06; Ga 1.79 0.31 -2.85; O -0.21 1.67 2.95; O -1.16 -3.08 -1.02; O 2.66 1.51 -1.61", "imaginary_wavenumber_cm⁻¹": 82}, "end": {"hydrogen_is": "H on metal", "hydrogen": [{"nearest_O_Å": 2.419, "its_metals": "Zn at 1.69 Å (3 O), Zn at 1.72 Å (3 O)", "Bader_charge_e": -0.44}]}, "end_over_the_start_eV": {"r²SCAN": 0.3, "HSE06": 0.32, "DD-PBE0": 0.36, "HISS": 0.47, "HSE06, relaxed": 0.31}, "barrier_eV": {"r²SCAN": 0.53, "HSE06": 0.55, "DD-PBE0": 0.58, "HISS": 0.72, "HSE06, relaxed": 0.55}, "barrier's_range_across_methods": {"eV": 0.19, "percent_of_their_mean": 32}, "zero-point_change_eV": -0.08, "rates": {"100 °C": {"prefactor_THz": 10.0, "log10_of_the_rate_per_second": {"r²SCAN": 5.8, "HSE06": 5.6, "DD-PBE0": 5.1, "HISS": 3.2, "HSE06, relaxed": 5.5}, "range_in_decades": 2.5, "H's_rate_over_D's": 1.4}, "250 °C": {"prefactor_THz": 6.1, "log10_of_the_rate_per_second": {"r²SCAN": 7.6, "HSE06": 7.5, "DD-PBE0": 7.2, "HISS": 5.8, "HSE06, relaxed": 7.5}, "range_in_decades": 1.8, "H's_rate_over_D's": 1.3}, "400 °C": {"prefactor_THz": 4.8, "log10_of_the_rate_per_second": {"r²SCAN": 8.7, "HSE06": 8.6, "DD-PBE0": 8.3, "HISS": 7.3, "HSE06, relaxed": 8.5}, "range_in_decades": 1.4, "H's_rate_over_D's": 1.2}}}, {"hop": "from H on metal to a hydroxyl", "saddles_on_the_way": 1, "H_moves_Å": [1.41], "film's_change": {"furthest_move": "Zn by 0.47 Å", "bonds_broken": "1 Zn–O", "bonds_made": "1 Zn–O"}, "saddle": {"its_unstable_mode_moves_most": "H", "hydrogen": [{"nearest_O_Å": 1.321, "next_O_Å": 2.69, "between_those_O_Å": 2.97, "nearest_O's_metals": "Ga at 1.85 Å (4 O), Ga at 1.86 Å (4 O)", "its_metals": "Ga at 1.76 Å (3 O), Zn at 2.14 Å (3 O)", "Bader_charge_e": 0.03}], "atoms_within_3.5_Å_of_the_moving_H_xyz": "H 0.00 0.00 0.00; O 1.17 0.51 -0.34; Ga -0.48 -1.65 0.37; Zn -1.41 0.85 1.36; Ga 1.59 0.57 1.47; Ga 0.70 1.42 -1.88; O 0.18 1.30 2.34; O 0.79 -2.55 -0.61; O -0.69 0.52 -2.68; O 2.13 -1.14 1.93; Zn 2.08 -1.68 -1.70; O -0.37 -2.32 2.19; O -0.11 2.94 -1.35; O -2.10 -2.49 0.03; Zn -3.29 -1.02 0.24; O -2.25 2.50 0.95", "imaginary_wavenumber_cm⁻¹": 1176}, "end": {"hydrogen_is": "a hydroxyl", "hydrogen": [{"nearest_O_Å": 1.002, "next_O_Å": 2.61, "between_those_O_Å": 2.96, "nearest_O's_metals": "Ga at 1.93 Å (4 O), Ga at 1.93 Å (4 O)", "Bader_charge_e": 0.48}], "trapped_electrons": {"of_the_highest_filled_level": "Ga with 3 O has 18% (and gains 0.79 e), Zn with 3 O has 13% (and gains 0.26 e)", "closest_of_those_metals": "Ga–Zn at 2.64 Å, against 3.80 in the perfect film"}}, "end_over_the_start_eV": {"r²SCAN": 0.81, "HSE06": 0.76, "DD-PBE0": 0.8, "HISS": 0.94, "HSE06, relaxed": 0.76}, "barrier_eV": {"r²SCAN": 1.09, "HSE06": 1.1, "DD-PBE0": 1.14, "HISS": 1.27, "HSE06, relaxed": 1.1}, "barrier's_range_across_methods": {"eV": 0.19, "percent_of_their_mean": 16}, "zero-point_change_eV": -0.07, "rates": {"100 °C": {"prefactor_THz": 160.0, "log10_of_the_rate_per_second": {"r²SCAN": -0.5, "HSE06": -0.7, "DD-PBE0": -1.3, "HISS": -3.0, "HSE06, relaxed": -0.7}, "range_in_decades": 2.5, "H's_rate_over_D's": 3.1}, "250 °C": {"prefactor_THz": 66.0, "log10_of_the_rate_per_second": {"r²SCAN": 3.3, "HSE06": 3.2, "DD-PBE0": 2.8, "HISS": 1.5, "HSE06, relaxed": 3.2}, "range_in_decades": 1.8, "H's_rate_over_D's": 2.1}, "400 °C": {"prefactor_THz": 46.0, "log10_of_the_rate_per_second": {"r²SCAN": 5.5, "HSE06": 5.4, "DD-PBE0": 5.1, "HISS": 4.1, "HSE06, relaxed": 5.4}, "range_in_decades": 1.4, "H's_rate_over_D's": 1.8}}, "notes": ["At the end, in r²SCAN, the highest filled level lies over the conduction edge or within 0.3 eV of it, so in a larger cell the band may take its electrons."]}]}], "note_on_the_runs": "A run of rough relaxations has up to four, with the time of all and the steps of the longest.", "run_times": ["rough r²SCAN relaxations of a search, in our DFT code, 14 runs (155 atoms): 219 to 504 s each on 8 vCPUs (AMD EPYC).", "rough r²SCAN bands, with their saddles and descents, in our DFT code, 69 runs (155 atoms): 69 to 2,063 s each on 8 vCPUs (AMD EPYC, Intel Xeon).", "r²SCAN saddle search and single point, in our DFT code, 7 runs (155 atoms): 179 to 536 s each on 8 vCPUs (AMD EPYC, Intel Xeon).", "single points in HSE06, DD-PBE0, HISS, with the search for lower states, in our DFT code, 2 runs (155 atoms): 38 to 41 s each on one H100.", "HSE06 saddle search and single point, in our DFT code (155 atoms): 36 s on one H100.", "r²SCAN relaxation and single point, in our DFT code, 6 runs (155 atoms): 153 to 253 s each on 8 vCPUs (AMD EPYC).", "HSE06 relaxation and single point, in our DFT code (155 atoms): 25 s on one H100.", "the whole cell's rough r²SCAN force constants, by finite differences, in our DFT code, 7 runs (155 atoms): 137 to 146 s each on one H200.", "the whole cell's rough r²SCAN force constants, by finite differences, in our DFT code (155 atoms): 158 s on one H100.", "single points in HSE06, DD-PBE0, HISS, with the search for lower states, in our DFT code, 10 runs (155 atoms): 34 to 57 s each on one H200.", "HSE06 saddle search and single point, in our DFT code, 5 runs (155 atoms): 22 to 36 s each on one H200.", "HSE06 relaxation and single point, in our DFT code, 5 runs (155 atoms): 19 to 26 s each on one H200."]}